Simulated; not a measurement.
{"case": "C in place of Si at the interface of GaP on Si(001)", "method": "The results below are calculated by density functional theory, and not measured. Each follows the name of its functional. The learned potential PET-MAD relaxed 135 starting structures. From its lowest, r²SCAN in our DFT code (PAW, 500 eV, Gaussian smearing of 0.1 eV) relaxed 5 to 0.02 eV/Å on a shifted 3×3 k-mesh, and gave the listed sites' values on 6×6. The cell keeps the clean superlattice's size. HSE06, also in our DFT code, ran on the whole cell at r²SCAN's structures. Its value is its difference from r²SCAN on 3×3, added to r²SCAN's. Taking that on 2×2 instead moves the energies and shifts that are given by up to 0.01 eV. Band edges are the bulk crystal's in the same functional, placed in the cell by the potential at its atoms. For the lower density, only each region's lowest site, and any undistorted rival of a distorted one, were relaxed again by r²SCAN in a wider cell, with spin where they had it and values on 3×3. The meshes leave a change of under about 0.03 eV between the densities unresolved. A site has spin only where a moment is given. Nothing has spin–orbit coupling.", "check_against_measurements": "Eight partition energies, of B, P and As between Si or Ge and SiGe and of Be and Zn at junctions on GaAs and InP, were compared with values worked out from measured concentrations, after scaling to the measured alloy where that differed. r²SCAN had the preferred side right in all eight and missed them by 0.05 eV (root mean square), and HSE06 by 0.07 eV, against 0.12 eV for guessing no preference. Arsenic was tested only against Ge, and the values on Si are means over two ordered alloys, of which that with 25% Ge gave P no preference. No measurement tested the segregation energies to the interface itself, the shifts, the offsets, any interstitial, any other dopant or host, or any other sort of junction.", "numerical_checks": "In 13 cases at such junctions, r²SCAN single points in VASP came within 0.02 eV of our DFT code's for one segregation energy each and any shift, and a finer k-mesh moved those by up to 0.02 eV. A longer search found no lower site for that energy. In eight more, with Li, Na, Cu, Br, Tl, Pb, Sc and Cd, r²SCAN in VASP came within 0.03 eV.", "limits": "This is one ordered interface at 0 K, with one dopant atom in each cell. It has no steps, dislocations, vacancies, clusters or second phases, which can dominate a real sample, and nothing tests whether so much of the dopant would dissolve.", "interface": "Calculated figures here are r²SCAN's, unless another method is named. The cell is a coherent (001) superlattice of 27 Å of Si and 27 Å of GaP, in the diamond and zinc-blende structures, at r²SCAN's lattice constant of Si (a = 5.444 Å). The GaP is compressed by 0.1% in the plane. Each interface has one plane of Si and Ga in a chequered pattern, between a plane of Si and one of P, which keeps it neutral. The atoms and the period were relaxed in r²SCAN from the ideal lattice's sites. No other arrangement was tried, and there are no dislocations.", "definitions": "The segregation energy is that of the cell with C on the lowest site found at the interface, less that with it on the lowest found in one side's interior, both in place of Si. It is negative where the dopant prefers the interface, which reaches from about 3.4 Å under the boundary to 3.4 Å over it. The boundary is the height at which Si, below, meets GaP. The energies in sites count from that lowest site at the interface. Every cell is neutral and has one dopant, so in an interior too the dopants form a sheet. Its carriers can pass to the other side, 1 to 2 nm away, so that reference isn't a bulk crystal's at a set Fermi level. The shift is the rise that the dopant gives to the bands of GaP against those of Si, from the electrostatic potential at each side's deep atoms, followed along its slope to the boundary. Only one of the cell's two interfaces is doped. An offset is the edge of GaP less that of Si. C was also tried as an interstitial, with DFT only where the potential put that near the lowest. Sites that replace different atoms are compared at the chemical potentials that the crystals Si and GaP set. It wasn't tried in place of Ga or P, where it may lie lower.", "dopant_density_in_1e14_per_cm2": 1.69, "segregation_energy_eV": {"from the interior of Si": {"r2SCAN": -0.36, "HSE06": -0.38}}, "band_offset_shift_eV": {"r2SCAN": 0.03, "HSE06": 0.03}, "lowest_site_at_the_interface": {"relaxed_in": "r2SCAN", "place": "the second atomic layer of Si", "sort": "in place of Si", "height_over_the_boundary_A": -1.3, "neighbours": "3 Si at 1.96 to 2.02 Å and 1 Ga at 2.12 Å", "replaces_atom": 73}, "band_offsets_eV": {"r2SCAN": {"clean": {"valence": -0.71, "conduction": 0.36}, "doped": {"valence": -0.68, "conduction": 0.39}}, "HSE06": {"clean": {"valence": -0.76, "conduction": 0.32}, "doped": {"valence": -0.73, "conduction": 0.35}}}, "at_a_lower_density_in_r2SCAN": {"dopant_density_in_1e14_per_cm2": 0.84, "segregation_energy_eV": {"from the interior of Si": -0.4}, "band_offset_shift_eV": 0.02, "neighbours_at_the_interface": "3 Si at 1.95 to 2.00 Å and 1 Ga at 2.10 Å"}, "sites": [{"relaxed_in": "r2SCAN", "place": "the interior of Si", "sort": "in place of Si", "height_over_the_boundary_A": -15.0, "neighbours": "4 Si at 2.03 Å", "replaces_atom": 33, "counts_as_the_interface": false, "energy_eV": {"r2SCAN": 0.36, "HSE06": 0.38}}, {"relaxed_in": "r2SCAN", "place": "the seventh atomic layer of Si", "sort": "in place of Si", "height_over_the_boundary_A": -8.1, "neighbours": "4 Si at 2.03 Å", "replaces_atom": 53, "counts_as_the_interface": false, "energy_eV": {"r2SCAN": 0.36}}, {"relaxed_in": "r2SCAN", "place": "the third atomic layer of Si", "sort": "in place of Si", "height_over_the_boundary_A": -2.7, "neighbours": "4 Si at 2.03 Å", "replaces_atom": 69, "counts_as_the_interface": true, "energy_eV": {"r2SCAN": 0.43}, "band_offset_shift_eV": {"r2SCAN": 0.03}}, {"relaxed_in": "r2SCAN", "place": "the second atomic layer of Si", "sort": "in place of Si", "height_over_the_boundary_A": -1.3, "neighbours": "3 Si at 1.96 to 2.02 Å and 1 Ga at 2.12 Å", "replaces_atom": 73, "counts_as_the_interface": true, "energy_eV": {"r2SCAN": 0.0, "HSE06": 0.0}, "band_offset_shift_eV": {"r2SCAN": 0.03, "HSE06": 0.03}}, {"relaxed_in": "r2SCAN", "place": "the first atomic layer of Si", "sort": "in place of Si", "height_over_the_boundary_A": 0.0, "neighbours": "2 P at 1.98 to 1.99 Å and 2 Si at 2.03 Å", "replaces_atom": 79, "counts_as_the_interface": true, "energy_eV": {"r2SCAN": 1.27}, "band_offset_shift_eV": {"r2SCAN": 0.07}}], "change_in_an_electrons_potential_energy": {"about": "In r²SCAN, with the dopant on that lowest site: the median over the other atoms in slices of 4 Å, against the deep atoms of Si.", "height_over_the_boundary_A": [-25, -22, -18, -14, -10, -5, -2, 2, 5, 10, 14, 18, 22, 26], "eV": [0.0, 0.0, 0.0, 0.0, 0.0, 0.02, -0.04, 0.05, 0.02, 0.02, 0.02, 0.02, 0.01, 0.01]}, "structures": {"about": "Cartesian positions in Å, both relaxed in r²SCAN. The doped one has the lowest site at the interface, and began from PET-MAD's relaxed structure. Atoms count from 1.", "cell": [[7.6995, 0.0, 0.0], [0.0, 7.6995, 0.0], [0.0, 0.0, 54.4692]], "boundary_z": 26.53, "clean": ["Si 1.954 0.000 0.697", "Si 5.804 3.850 0.697", "Si 5.744 0.000 0.697", "Si 1.895 3.850 0.697", "Si 1.924 1.925 2.053", "Si 5.774 5.775 2.053", "Si 1.924 5.775 2.053", "Si 5.774 1.925 2.053", "Si 3.849 1.946 3.414", "Si -0.001 5.796 3.414", "Si 3.849 5.754 3.414", "Si -0.001 1.904 3.415", "Si -0.001 0.000 4.793", "Si 3.849 3.850 4.792", "Si 3.849 0.000 4.757", "Si -0.001 3.850 4.757", "Si 1.932 0.000 6.136", "Si 5.782 3.850 6.136", "Si 5.766 0.000 6.136", "Si 1.917 3.850 6.136", "Si 1.924 1.925 7.497", "Si 5.774 5.775 7.497", "Si 1.924 5.775 7.497", "Si 5.774 1.925 7.497", "Si 3.849 1.928 8.858", "Si -0.001 5.778 8.858", "Si 3.849 5.772 8.858", "Si -0.001 1.922 8.857", "Si -0.001 0.000 10.221", "Si 3.849 3.850 10.221", "Si 3.849 0.000 10.216", "Si -0.001 3.850 10.216", "Si 1.925 0.000 11.580", "Si 5.775 3.850 11.580", "Si 5.773 0.000 11.580", "Si 1.923 3.850 11.580", "Si 1.924 1.925 12.941", "Si 5.774 5.775 12.941", "Si 1.924 5.775 12.941", "Si 5.774 1.925 12.941", "Si 3.849 1.924 14.302", "Si -0.001 5.774 14.302", "Si 3.849 5.775 14.302", "Si -0.001 1.926 14.302", "Si -0.001 0.000 15.661", "Si 3.849 3.850 15.661", "Si 3.848 0.000 15.665", "Si -0.001 3.850 15.665", "Si 1.921 0.000 17.024", "Si 5.771 3.850 17.024", "Si 5.776 0.000 17.024", "Si 1.927 3.850 17.024", "Si 1.924 1.925 18.385", "Si 5.774 5.775 18.385", "Si 1.924 5.775 18.385", "Si 5.773 1.925 18.385", "Si 3.849 1.917 19.746", "Si -0.001 5.767 19.746", "Si 3.849 5.783 19.746", "Si -0.001 1.933 19.746", "Si -0.001 0.000 21.089", "Si 3.849 3.850 21.089", "Si 3.849 0.000 21.125", "Si -0.001 3.850 21.125", "Si 1.903 0.000 22.467", "Si 5.753 3.850 22.467", "Si 5.795 0.000 22.467", "Si 1.945 3.850 22.467", "Si 1.924 1.925 23.829", "Si 5.774 5.774 23.829", "Si 1.924 5.775 23.829", "Si 5.774 1.925 23.829", "Si 3.849 1.894 25.184", "Si 0.000 5.745 25.184", "Si 3.849 5.803 25.184", "Si -0.001 1.954 25.185", "Ga -0.001 0.000 26.506", "Ga 3.849 3.849 26.506", "Si 3.849 -0.001 26.549", "Si 0.000 3.850 26.549", "P 1.971 0.000 27.891", "P 5.821 3.850 27.890", "P 5.727 0.000 27.891", "P 1.877 3.849 27.891", "Ga 1.924 1.924 29.258", "Ga 5.774 5.775 29.259", "Ga 1.925 5.774 29.259", "Ga 5.774 1.925 29.258", "P 3.849 1.945 30.623", "P 0.000 5.795 30.623", "P 3.850 5.754 30.623", "P -0.001 1.904 30.623", "Ga 0.000 0.000 32.006", "Ga 3.849 3.850 32.006", "Ga 3.849 0.000 31.971", "Ga 0.000 3.850 31.971", "P 1.932 0.000 33.353", "P 5.782 3.850 33.353", "P 5.767 0.000 33.353", "P 1.917 3.850 33.353", "Ga 1.925 1.925 34.718", "Ga 5.774 5.775 34.718", "Ga 1.925 5.775 34.718", "Ga 5.774 1.925 34.718", "P 3.850 1.927 36.082", "P 0.000 5.777 36.082", "P 3.849 5.773 36.082", "P 0.000 1.923 36.082", "Ga 0.000 0.000 37.448", "Ga 3.849 3.850 37.448", "Ga 3.850 0.000 37.445", "Ga 0.000 3.850 37.445", "P 1.925 0.000 38.811", "P 5.775 3.850 38.811", "P 5.774 0.000 38.811", "P 1.924 3.850 38.811", "Ga 1.924 1.925 40.176", "Ga 5.774 5.775 40.176", "Ga 1.924 5.775 40.176", "Ga 5.774 1.925 40.176", "P 3.849 1.925 41.540", "P 0.000 5.774 41.540", "P 3.849 5.775 41.540", "P 0.000 1.926 41.540", "Ga -0.001 0.000 42.903", "Ga 3.849 3.850 42.903", "Ga 3.849 0.000 42.906", "Ga 0.000 3.850 42.906", "P 1.922 0.000 44.269", "P 5.772 3.850 44.269", "P 5.776 0.000 44.269", "P 1.926 3.850 44.269", "Ga 1.924 1.925 45.634", "Ga 5.774 5.775 45.634", "Ga 1.924 5.775 45.634", "Ga 5.774 1.925 45.634", "P 3.849 1.918 46.998", "P -0.001 5.767 46.998", "P 3.849 5.783 46.998", "P -0.001 1.933 46.998", "Ga 0.000 0.000 48.345", "Ga 3.849 3.850 48.345", "Ga 3.849 0.000 48.380", "Ga -0.001 3.850 48.380", "P 1.904 0.000 49.728", "P 5.753 3.850 49.728", "P 5.794 0.000 49.728", "P 1.945 3.850 49.728", "Ga 1.924 1.925 51.093", "Ga 5.774 5.775 51.093", "Ga 1.924 5.775 51.093", "Ga 5.774 1.925 51.092", "P 3.849 1.878 52.460", "P -0.001 5.728 52.461", "P 3.849 5.822 52.461", "P -0.001 1.972 52.460", "Ga -0.001 0.001 53.845", "Ga 3.849 3.850 53.845", "Si 3.849 0.000 53.802", "Si -0.001 3.850 53.802"], "doped": ["Si 1.975 0.023 0.797", "Si 5.825 3.872 0.796", "Si 5.765 0.023 0.796", "Si 1.916 3.872 0.796", "Si 1.946 1.947 2.158", "Si 5.795 5.797 2.158", "Si 1.946 5.797 2.158", "Si 5.795 1.947 2.158", "Si 3.870 1.967 3.527", "Si 0.021 5.816 3.525", "Si 3.870 5.774 3.526", "Si 0.021 1.925 3.526", "Si 0.021 0.020 4.909", "Si 3.871 3.870 4.910", "Si 3.871 0.020 4.875", "Si 0.021 3.870 4.874", "Si 1.953 0.018 6.259", "Si 5.804 3.869 6.259", "Si 5.788 0.018 6.259", "Si 1.937 3.869 6.259", "Si 1.946 1.943 7.625", "Si 5.797 5.793 7.627", "Si 1.945 5.793 7.627", "Si 5.797 1.943 7.625", "Si 3.871 1.945 8.990", "Si 0.021 5.795 8.997", "Si 3.871 5.789 8.992", "Si 0.021 1.939 8.993", "Si 0.022 0.019 10.365", "Si 3.872 3.866 10.360", "Si 3.872 0.018 10.355", "Si 0.022 3.864 10.361", "Si 1.951 0.018 11.727", "Si 5.794 3.863 11.728", "Si 5.793 0.018 11.727", "Si 1.949 3.863 11.727", "Si 1.953 1.940 13.099", "Si 5.794 5.790 13.089", "Si 1.950 5.790 13.089", "Si 5.791 1.940 13.100", "Si 3.872 1.938 14.481", "Si 0.022 5.788 14.449", "Si 3.872 5.790 14.459", "Si 0.022 1.940 14.456", "Si 0.023 0.011 15.814", "Si 3.872 3.876 15.838", "Si 3.872 0.002 15.844", "Si 0.022 3.867 15.818", "Si 1.931 0.002 17.197", "Si 5.807 3.873 17.195", "Si 5.814 0.002 17.197", "Si 1.937 3.873 17.195", "Si 1.941 1.938 18.540", "Si 5.827 5.786 18.585", "Si 1.916 5.786 18.586", "Si 5.803 1.938 18.540", "Si 3.872 1.929 19.886", "Si 0.022 5.775 20.028", "Si 3.872 5.793 19.894", "Si 0.021 1.946 19.909", "Si 0.020 0.078 21.328", "Si 3.871 3.859 21.225", "Si 3.871 0.012 21.257", "Si 0.021 3.789 21.376", "Si 1.977 0.060 22.656", "Si 5.716 3.803 22.669", "Si 5.763 0.059 22.657", "Si 2.025 3.803 22.669", "Si 2.205 1.922 24.126", "Si 5.789 5.786 23.926", "Si 1.952 5.786 23.924", "Si 5.535 1.922 24.126", "C 3.870 1.849 25.275", "Si 0.021 5.765 25.271", "Si 3.870 5.835 25.259", "Si 0.020 1.973 25.255", "Ga 0.020 0.036 26.571", "Ga 3.870 3.662 26.375", "Si 3.870 0.247 26.406", "Si 0.020 3.853 26.604", "P 2.044 0.093 27.854", "P 5.800 3.844 27.867", "P 5.695 0.094 27.853", "P 1.939 3.843 27.867", "Ga 1.948 1.963 29.282", "Ga 5.735 5.821 29.187", "Ga 2.003 5.820 29.187", "Ga 5.790 1.963 29.281", "P 3.869 1.983 30.648", "P 0.019 5.839 30.522", "P 3.869 5.796 30.623", "P 0.019 1.943 30.630", "Ga 0.020 0.014 31.975", "Ga 3.870 3.893 32.014", "Ga 3.869 0.034 31.982", "Ga 0.020 3.914 31.937", "P 1.942 0.027 33.350", "P 5.812 3.898 33.347", "P 5.797 0.027 33.349", "P 1.927 3.898 33.347", "Ga 1.935 1.962 34.710", "Ga 5.798 5.811 34.729", "Ga 1.942 5.811 34.729", "Ga 5.804 1.962 34.710", "P 3.870 1.963 36.075", "P 0.020 5.812 36.101", "P 3.870 5.808 36.093", "P 0.020 1.959 36.092", "Ga 0.020 0.037 37.467", "Ga 3.870 3.881 37.459", "Ga 3.870 0.040 37.455", "Ga 0.020 3.883 37.464", "P 1.947 0.036 38.832", "P 5.793 3.882 38.833", "P 5.792 0.036 38.832", "P 1.946 3.882 38.833", "Ga 1.946 1.958 40.205", "Ga 5.793 5.808 40.201", "Ga 1.946 5.808 40.201", "Ga 5.794 1.958 40.205", "P 3.870 1.956 41.577", "P 0.020 5.806 41.571", "P 3.870 5.807 41.575", "P 0.020 1.958 41.575", "Ga 0.020 0.031 42.943", "Ga 3.870 3.882 42.945", "Ga 3.870 0.031 42.948", "Ga 0.020 3.882 42.946", "P 1.942 0.030 44.316", "P 5.793 3.880 44.316", "P 5.797 0.030 44.316", "P 1.946 3.880 44.316", "Ga 1.945 1.955 45.687", "Ga 5.795 5.804 45.688", "Ga 1.945 5.804 45.688", "Ga 5.795 1.955 45.687", "P 3.870 1.946 47.058", "P 0.020 5.796 47.059", "P 3.870 5.810 47.058", "P 0.020 1.961 47.058", "Ga 0.020 0.028 48.412", "Ga 3.870 3.877 48.412", "Ga 3.870 0.028 48.447", "Ga 0.020 3.877 48.447", "P 1.925 0.026 49.801", "P 5.774 3.876 49.801", "P 5.815 0.026 49.801", "P 1.965 3.876 49.801", "Ga 1.945 1.951 51.172", "Ga 5.795 5.800 51.172", "Ga 1.945 5.800 51.172", "Ga 5.795 1.951 51.172", "P 3.870 1.902 52.547", "P 0.020 5.752 52.547", "P 3.870 5.846 52.547", "P 0.020 1.996 52.547", "Ga 0.020 0.024 53.938", "Ga 3.870 3.873 53.938", "Si 3.870 0.024 53.894", "Si 0.020 3.873 53.894"]}, "run_times": ["r²SCAN relaxation in our DFT code, 9 runs (160 to 320 atoms): 74 to 355 s each on 16 vCPUs (AMD EPYC).", "search of the dopant's sites with the learned potential PET-MAD (160 atoms): 328 s on 16 vCPUs (AMD EPYC).", "r²SCAN single point in our DFT code, 13 runs (160 to 320 atoms): 30 to 301 s each on 16 vCPUs (AMD EPYC).", "run in our DFT code that needed a larger machine (160 atoms): 222 s on 16 vCPUs (AMD EPYC).", "HSE06 single point in our DFT code (160 atoms): 172 s on 60 vCPUs (Intel Xeon).", "HSE06 single point in our DFT code, 2 runs (160 atoms): 138 to 149 s each on 32 vCPUs (AMD EPYC).", "HSE06 single point in our DFT code, 3 runs (160 atoms): 110 to 131 s each on 16 vCPUs (AMD EPYC).", "r²SCAN single point in our DFT code, 2 runs (320 atoms): 182 to 203 s each on 32 vCPUs (AMD EPYC).", "r²SCAN band edges of a bulk crystal in our DFT code, 4 runs (2 atoms): 4 to 9 s each on 16 vCPUs (AMD EPYC).", "HSE06 band edges of a bulk crystal in our DFT code, 2 runs (2 atoms): 6 to 13 s each on 16 vCPUs (AMD EPYC)."]}